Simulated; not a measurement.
{"series": "Knocking Si, kicked with any ligands of its own, off Si₀.₅Ge₀.₅(100)-(2×1), with one H on each dimer atom, along the normal, after a modification (added HF)", "what_changes": "the coverage, and with it the site", "about": "These values are gathered from the members' own records, and the series may have further members that aren't given here. A pair of members is compared in the methods that have both. The methods disagree on it if two put it in opposite orders, each by more than any stated margin, and it's otherwise too close to tell if one is within that margin. Signs are counted likewise. A percentage is null where the mean size is within the margin. Agreement between methods doesn't show that they're right.", "quantities": [{"quantity": "the least kick that takes it off, in eV", "methods_and_checks": ["Molecular dynamics in r²SCAN in VASP, on few k-points, with each threshold found to within 3%. Where surfaces are compared, each has one site, chosen for its few bonds to the host, and beside a foreign atom if any is. It needn't be the easiest site. A group's atoms all get the same velocity, and the threshold for a recoil of just one of them could be quite different. A sample was searched again in other functionals. Three thresholds in r²SCAN were checked against electron-beam damage. A threshold's largest part is the energy to free an atom, which was checked by 24 elements' cohesive energies, without zero-point or spin–orbit terms. In r²SCAN those are a mean of 0.36 eV (6%) off, and the differences between elements 0.51 eV (25%), of which 94% have the right sign. The three thresholds meet the marks that were set beforehand, and those differences miss theirs, of 20%. Neither check has a surface of this sort, so it's unchecked."], "members": [{"member": "none: SiH from atom 52, with 3 bonds to Ge", "r²SCAN": 8.15}, {"member": "1 in the cell, or 0.8 per nm²: SiHF from atom 70, with 2 bonds to Si", "r²SCAN": 6.75}, {"member": "2 in the cell, or 1.6 per nm²: SiF₂ from atom 66, with 2 bonds to Ge and Si", "r²SCAN": 4.78}, {"member": "3 in the cell, or 2.4 per nm²: SiF₃ from atom 65, with 1 bond to Ge", "r²SCAN": 4.0}, {"member": "4 in the cell, or 3.3 per nm²: SiF₃ from atom 70, with 1 bond to Ge", "r²SCAN": 4.4, "PBEsol": 4.16, "RPBE": 3.4}, {"member": "6 in the cell, or 4.9 per nm²: SiF₃ from atom 61, with 1 bond to Ge", "note": "SiF₃(GeH₂) leaves. After a weaker kick it comes back while moving fast sideways, and might then bounce off. Its own record lists doubts.", "r²SCAN": 4.67}]}, {"quantity": "the frozen removal energy, in eV", "methods_and_checks": ["In VASP, on few k-points. The energy to take the kicked atoms far away with every atom frozen, theirs and the slab's, as single points on the r²SCAN structure. The slab and the free atoms are each neutral, and each the lowest that a few starting spins led to. The other methods start from r²SCAN's electronic states, and only rVV10 has long-range dispersion. Nothing relaxes, so it's more than a desorption energy. It can't be measured."], "members": [{"member": "none: SiH from atom 52, with 3 bonds to Ge", "r²SCAN": 6.52, "r²SCAN+rVV10": 6.67, "PBEsol": 6.53, "RPBE": 5.66, "HSE06": 6.6}, {"member": "1 in the cell, or 0.8 per nm²: SiHF from atom 70, with 2 bonds to Si", "r²SCAN": 4.54, "r²SCAN+rVV10": 4.75, "PBEsol": 4.44, "RPBE": 3.75, "HSE06": 4.47}, {"member": "2 in the cell, or 1.6 per nm²: SiF₂ from atom 66, with 2 bonds to Ge and Si", "r²SCAN": 3.48, "r²SCAN+rVV10": 3.71, "PBEsol": 3.31, "RPBE": 2.6, "HSE06": 3.41}, {"member": "3 in the cell, or 2.4 per nm²: SiF₃ from atom 65, with 1 bond to Ge", "r²SCAN": 2.96, "r²SCAN+rVV10": 3.12, "PBEsol": 3.0, "RPBE": 2.55, "HSE06": 2.95}, {"member": "4 in the cell, or 3.3 per nm²: SiF₃ from atom 70, with 1 bond to Ge", "r²SCAN": 3.01, "r²SCAN+rVV10": 3.21, "PBEsol": 3.06, "RPBE": 2.53, "HSE06": 2.98}, {"member": "6 in the cell, or 4.9 per nm²: SiF₃ from atom 61, with 1 bond to Ge", "note": "Its own record lists doubts.", "r²SCAN": 3.21, "r²SCAN+rVV10": 3.39, "PBEsol": 3.3, "RPBE": 2.78, "HSE06": 3.19}], "agreement": {"margin": 0.1, "all methods": {"on_each_member's_sign": {"agree": 6, "disagree": 0}, "on_each_pair's_order": {"agree": 11, "disagree": 1, "too_close_to_tell": 3}}, "r²SCAN+rVV10 against r²SCAN": {"on_each_member's_sign": {"agree": 6, "disagree": 0}, "on_each_pair's_order": {"agree": 14, "disagree": 0, "too_close_to_tell": 1}, "mean_difference": 0.188, "mean_absolute_difference_as_percent_of_the_mean_size": 4.8, "mean_absolute_difference_in_changes_between_members_as_percent_of_their_mean_size": 2.5}, "PBEsol against r²SCAN": {"on_each_member's_sign": {"agree": 6, "disagree": 0}, "on_each_pair's_order": {"agree": 13, "disagree": 0, "too_close_to_tell": 2}, "mean_difference": -0.0133, "mean_absolute_difference_as_percent_of_the_mean_size": 1.9, "mean_absolute_difference_in_changes_between_members_as_percent_of_their_mean_size": 7.9}, "RPBE against r²SCAN": {"on_each_member's_sign": {"agree": 6, "disagree": 0}, "on_each_pair's_order": {"agree": 11, "disagree": 1, "too_close_to_tell": 3}, "mean_difference": -0.642, "mean_absolute_difference_as_percent_of_the_mean_size": 16.2, "mean_absolute_difference_in_changes_between_members_as_percent_of_their_mean_size": 17.4}, "HSE06 against r²SCAN": {"on_each_member's_sign": {"agree": 6, "disagree": 0}, "on_each_pair's_order": {"agree": 14, "disagree": 0, "too_close_to_tell": 1}, "mean_difference": -0.02, "mean_absolute_difference_as_percent_of_the_mean_size": 1.2, "mean_absolute_difference_in_changes_between_members_as_percent_of_their_mean_size": 4.1}}}]}